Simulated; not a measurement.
{"material": "amorphous SiO₂/largely crystalline HfO₂ with an oxide layer of 75% Nb and 25% Ba", "family": "dipole layers between amorphous silica and largely crystalline hafnia", "design": {"dopant": "Nb", "codopant": "Ba", "share": 25}, "added_cations_1e14_per_cm2": {"Ba": 1.81, "Nb": 5.44}, "method": "Learned potentials made this structure. NEP89 quenched the two films, and PET-MAD relaxed them, and then, with every mass set to 25 u, melted the middle of the stack at 5000 K, held it at 3200 K for 4.5 ps, cooled it to 1400 K in 9 ps and then to 100 K, and relaxed it. r²SCAN at 500 eV (PAW, Γ point, dipole correction) then relaxed it for up to 12 steps, towards 0.12 eV/Å. Atoms tagged 0 stayed where the potentials put them, and those tagged 2 moved as one body. The undoped stacks' and crystalline oxides' values were calculated beforehand in the DFT code, with the same PAW files. A threshold shift is the vacuum step of a blank, which is the same stack with a layer of HfO₂, less this stack's.", "check_against_measurements": "This method missed its check: for six elements, differences between mean shifts were 0.32 V off, where 0.25 was allowed and predicting no change gives 0.44. That supports a large change's direction, and not its size. The other quantities are unchecked. No measured shift was compared for Ba. No measured shift was compared for Nb.", "limits": "There is no silicon channel, gate metal or fixed charge, and the layer was put at the interface by hand. The potentials have no explicit long-range electrostatics. PET-MAD's energies favour large dipoles more than r²SCAN's do, so it probably exaggerates differences between layers. The slab's free faces can set its gap. The melt's height is fixed by an assumed volume for each oxide, which the added thickness mostly repeats.", "note": "This is one small glass. Its step scatters from glass to glass by 0.6 to 1.2 V, depending on the layer, so only the mean of many is a prediction. A state's shares are as the DFT code divides it among the atoms, and another division would give other shares.", "zero_of_the_shifts": "The blank only adds HfO₂ to HfO₂, which should shift nothing, yet its vacuum step lies 0.26 ± 0.05 V from that of the stack with no layer, for an unknown cause. So the zero of these shifts is unsure by about that much, and those from the blank were mostly more negative than the measured ones.", "threshold_shift_of_all_cells_V": {"mean": -0.672, "standard_error": 0.066, "cells": 127, "mean_from_the_stack_with_no_layer": -0.406}, "r2SCAN": {"vacuum_step_hafnia_less_silica_eV": -0.574, "slab_gap_eV": 3.567, "highest_filled_state_shares": {"Si": 0.0, "O": 0.95, "Hf": 0.04, "Nb": 0.0, "Ba": 0.0}, "lowest_empty_state_shares": {"Si": 0.0, "O": 0.31, "Hf": 0.04, "Nb": 0.64, "Ba": 0.01}, "threshold_shift_V": -1.358, "largest_force_left_eV_per_angstrom": 0.117, "dopants": {"Ba": {"effective_coordination_number": 5.1, "oxygen_bond_angstrom": 2.695, "share_of_its_oxygens_on_Si": 0.18, "share_of_its_oxygens_on_Hf": 0.27}, "Nb": {"effective_coordination_number": 4.53, "oxygen_bond_angstrom": 1.912, "share_of_its_oxygens_on_Si": 0.09, "share_of_its_oxygens_on_Hf": 0.48}}, "Si_O_Si_bridges": 47, "oxygens_on_one_Si": 2, "O_O_bonds": 0}, "structure_from_the_learned_potentials": {"cell_angstrom": [10.5, 10.5, 30.0], "elements": "Si O O O O Si Si O O O Si O Si O O Si Si O Si Si O O O O O O O Si O O Si O O O O O O O Si O Si Si O O Si O Si O O O O Si O O O O Si O O O Si O O Si O O Si O O Si Si Si O Hf Hf O O O O O O O O Hf O Hf O O O O O Hf O Hf O Hf O O O O O Hf Hf O O Hf Hf O O O O O Hf Hf O O O O Hf Hf O O O O Hf Hf O O O O Hf Hf O O Hf Hf O Hf Hf O O O Hf O Nb O O O Nb O O O O O Nb O O Nb Nb O Ba O O O Ba O O Nb O", "tags": "0000010110110111001010101011001011000011011001010110110111100001101001002212221211111122212121211221211122121112221111221221121112222221122122111111111111111111111111111", "positions_angstrom": [[2.89, 8.423, 5.913], [7.888, 6.806, 6.261], [8.286, 2.009, 7.239], [9.665, 8.575, 5.765], [4.387, 8.602, 5.337], [9.016, 2.872, 11.687], [6.776, 9.222, 8.794], [4.17, 3.512, 9.808], [0.666, 5.174, 12.974], [8.072, 8.752, 7.93], [0.239, 9.449, 12.376], [1.648, 8.627, 12.446], [1.938, 3.24, 6.98], [7.299, 0.065, 9.587], [8.746, 6.221, 13.439], [9.147, 5.414, 10.024], [1.843, 8.073, 8.454], [3.144, 2.26, 6.5], [8.36, 7.273, 12.264], [1.388, 6.0, 6.454], [5.948, 2.025, 10.67], [4.971, 0.527, 5.747], [4.254, 8.314, 11.802], [1.742, 9.541, 5.555], [8.57, 3.995, 10.59], [8.966, 5.626, 8.449], [8.36, 6.579, 10.81], [9.736, 4.977, 13.768], [0.643, 9.047, 7.913], [0.4, 2.81, 6.675], [0.531, 1.197, 10.218], [2.182, 4.626, 6.217], [6.981, 3.807, 18.999], [9.08, 3.593, 13.154], [7.006, 9.18, 5.502], [5.868, 2.868, 6.192], [1.496, 6.551, 7.986], [10.315, 5.756, 6.157], [2.716, 7.935, 11.47], [6.176, 8.292, 9.986], [8.16, 8.385, 6.336], [6.911, 0.791, 10.991], [8.13, 1.515, 11.774], [10.125, 0.452, 6.285], [8.85, 5.644, 6.826], [2.143, 1.518, 10.134], [0.329, 9.528, 6.375], [2.254, 8.304, 9.967], [4.987, 1.571, 8.251], [10.455, 2.368, 11.184], [2.557, 6.336, 11.625], [9.874, 1.693, 7.257], [0.257, 10.306, 10.985], [6.152, 10.179, 11.892], [2.157, 7.042, 5.477], [0.219, 2.231, 15.018], [5.82, 8.622, 11.546], [0.227, 5.568, 10.411], [9.435, 8.473, 12.263], [5.635, 9.435, 7.667], [4.702, 1.822, 6.658], [6.578, 3.609, 8.553], [3.113, 8.473, 7.53], [1.361, 5.266, 11.511], [0.15, 10.217, 13.773], [1.97, 3.516, 8.565], [2.63, 3.071, 9.955], [10.328, 1.296, 8.741], [8.047, 4.34, 6.362], [5.46, 2.704, 9.314], [7.188, 3.207, 7.083], [5.518, 9.542, 6.054], [3.452, 2.122, 22.835], [10.452, 0.652, 24.228], [1.608, 7.487, 19.181], [6.948, 2.122, 22.84], [5.197, 4.609, 24.605], [5.203, 7.051, 24.656], [5.165, 8.725, 20.598], [5.204, 9.859, 24.601], [5.706, 5.883, 17.022], [7.001, 6.466, 19.138], [8.628, 8.767, 21.06], [3.476, 10.164, 20.454], [10.37, 3.773, 18.932], [10.46, 4.902, 20.63], [10.449, 4.65, 22.648], [10.446, 7.373, 22.843], [10.457, 9.901, 22.644], [8.742, 0.745, 20.753], [1.705, 9.856, 24.599], [5.195, 7.371, 19.009], [3.449, 4.651, 22.649], [3.373, 4.889, 20.499], [10.45, 2.125, 22.842], [6.916, 5.032, 20.642], [10.313, 6.272, 19.03], [3.45, 7.371, 22.845], [8.698, 4.61, 24.603], [8.704, 6.064, 20.94], [6.954, 7.369, 22.837], [1.604, 2.377, 18.692], [8.714, 7.565, 19.507], [1.612, 3.573, 20.968], [1.704, 1.798, 24.651], [3.453, 0.652, 24.226], [5.255, 2.31, 19.29], [8.696, 7.054, 24.663], [4.025, 0.767, 18.627], [5.213, 0.801, 20.783], [8.703, 3.503, 20.988], [3.456, 9.896, 22.644], [6.95, 5.903, 24.232], [8.698, 3.24, 23.13], [2.888, 9.067, 18.741], [1.741, 8.809, 20.972], [7.37, 1.149, 14.902], [1.47, 3.886, 17.148], [6.949, 0.654, 24.23], [8.7, 8.489, 23.128], [6.994, 1.198, 18.978], [1.698, 4.606, 24.604], [8.704, 9.862, 24.596], [1.666, 6.096, 20.705], [8.719, 2.278, 19.342], [1.7, 8.487, 23.127], [8.612, 5.609, 17.176], [1.88, 0.879, 20.331], [7.321, 8.959, 18.82], [5.198, 1.803, 24.658], [5.199, 3.242, 23.13], [5.203, 8.488, 23.129], [1.694, 7.048, 24.657], [6.951, 9.899, 22.647], [10.445, 5.902, 24.233], [6.982, 10.192, 20.443], [3.411, 6.417, 18.956], [1.701, 3.24, 23.128], [3.447, 5.901, 24.235], [5.442, 2.966, 17.186], [8.698, 1.802, 24.657], [6.951, 4.647, 22.649], [0.089, 10.273, 20.462], [8.693, 2.714, 17.27], [0.121, 5.208, 17.241], [10.404, 8.804, 19.084], [9.552, 0.221, 16.257], [2.119, 3.881, 11.25], [1.303, 0.48, 15.215], [4.747, 2.938, 14.248], [4.946, 8.639, 17.325], [6.825, 7.778, 12.525], [10.392, 1.218, 18.955], [1.217, 6.651, 17.132], [9.018, 1.838, 15.692], [5.13, 5.999, 20.699], [5.272, 3.506, 20.977], [6.974, 4.638, 17.137], [3.668, 10.037, 17.124], [1.984, 1.184, 17.038], [7.189, 9.274, 16.21], [3.423, 3.374, 19.121], [2.504, 1.222, 14.202], [2.38, 9.457, 15.862], [2.416, 3.795, 14.764], [10.217, 4.906, 15.286], [7.169, 3.737, 15.45], [5.794, 2.231, 15.468], [4.969, 0.492, 16.032]]}, "structure_after_r2SCAN": {"cell_angstrom": [10.5, 10.5, 30.0], "elements": "Si O O O O Si Si O O O Si O Si O O Si Si O Si Si O O O O O O O Si O O Si O O O O O O O Si O Si Si O O Si O Si O O O O Si O O O O Si O O O Si O O Si O O Si O O Si Si Si O Hf Hf O O O O O O O O Hf O Hf O O O O O Hf O Hf O Hf O O O O O Hf Hf O O Hf Hf O O O O O Hf Hf O O O O Hf Hf O O O O Hf Hf O O O O Hf Hf O O Hf Hf O Hf Hf O O O Hf O Nb O O O Nb O O O O O Nb O O Nb Nb O Ba O O O Ba O O Nb O", "tags": "0000010110110111001010101011001011000011011001010110110111100001101001002212221211111122212121211221211122121112221111221221121112222221122122111111111111111111111111111", "positions_angstrom": [[2.89, 8.423, 5.913], [7.888, 6.806, 6.261], [8.286, 2.009, 7.239], [9.665, 8.575, 5.765], [4.387, 8.602, 5.337], [9.025, 2.766, 11.602], [6.776, 9.222, 8.794], [4.16, 3.497, 9.814], [0.639, 5.114, 13.006], [8.072, 8.752, 7.93], [0.134, 9.315, 12.241], [1.595, 8.594, 12.421], [1.938, 3.24, 6.98], [7.281, 0.06, 9.578], [8.73, 6.245, 13.458], [9.102, 5.268, 10.0], [1.843, 8.073, 8.454], [3.144, 2.26, 6.5], [8.296, 7.153, 12.183], [1.388, 6.0, 6.454], [5.966, 2.03, 10.666], [4.971, 0.527, 5.747], [4.227, 8.25, 11.805], [1.742, 9.541, 5.555], [8.654, 3.744, 10.35], [8.966, 5.626, 8.449], [8.151, 6.247, 10.855], [9.65, 4.927, 13.7], [0.643, 9.047, 7.913], [0.4, 2.81, 6.675], [0.554, 1.133, 10.202], [2.182, 4.626, 6.217], [6.468, 3.448, 18.889], [8.973, 3.643, 12.961], [7.006, 9.18, 5.502], [5.868, 2.868, 6.192], [1.496, 6.551, 7.986], [10.315, 5.756, 6.157], [2.679, 7.896, 11.467], [6.169, 8.269, 9.963], [8.16, 8.385, 6.336], [6.882, 0.76, 10.988], [8.134, 1.42, 11.764], [10.125, 0.452, 6.285], [8.85, 5.644, 6.826], [2.16, 1.482, 10.097], [0.329, 9.528, 6.375], [2.27, 8.29, 9.958], [4.987, 1.571, 8.251], [10.5, 2.236, 11.257], [2.497, 6.302, 11.595], [9.874, 1.693, 7.257], [0.262, 10.207, 10.878], [6.066, 10.156, 11.844], [2.157, 7.042, 5.477], [-0.299, 1.9, 15.014], [5.782, 8.588, 11.517], [0.147, 5.526, 10.464], [9.423, 8.267, 11.896], [5.635, 9.435, 7.667], [4.702, 1.822, 6.658], [6.578, 3.609, 8.553], [3.113, 8.473, 7.53], [1.315, 5.218, 11.534], [-0.199, 9.99, 13.64], [1.97, 3.516, 8.565], [2.621, 3.046, 9.952], [10.328, 1.296, 8.741], [8.047, 4.34, 6.362], [5.459, 2.707, 9.317], [7.188, 3.207, 7.083], [5.518, 9.542, 6.054], [2.926, 1.817, 22.75], [9.925, 0.347, 24.143], [1.111, 7.176, 19.108], [6.421, 1.816, 22.754], [4.671, 4.304, 24.52], [4.676, 6.745, 24.571], [4.64, 8.429, 20.576], [4.677, 9.554, 24.516], [5.313, 5.549, 16.724], [6.518, 6.074, 18.983], [8.099, 8.464, 20.978], [2.95, 9.871, 20.395], [9.796, 3.444, 18.835], [9.926, 4.583, 20.541], [9.922, 4.344, 22.563], [9.92, 7.068, 22.758], [9.931, 9.596, 22.559], [8.218, 0.428, 20.678], [1.178, 9.551, 24.514], [4.768, 7.102, 19.007], [2.923, 4.345, 22.564], [2.905, 4.614, 20.414], [9.924, 1.819, 22.757], [6.426, 4.681, 20.538], [9.782, 5.956, 18.955], [2.924, 7.066, 22.76], [8.172, 4.304, 24.518], [8.181, 5.766, 20.871], [6.428, 7.064, 22.751], [1.073, 2.11, 18.741], [8.191, 7.244, 19.448], [1.061, 3.227, 20.815], [1.178, 1.492, 24.566], [2.926, 0.346, 24.141], [4.747, 1.998, 19.207], [8.17, 6.748, 24.578], [3.534, 0.449, 18.578], [4.682, 0.514, 20.743], [8.171, 3.196, 20.899], [2.93, 9.59, 22.559], [6.424, 5.598, 24.147], [8.172, 2.934, 23.045], [2.316, 8.799, 18.669], [1.219, 8.501, 20.9], [6.906, 0.706, 14.805], [1.037, 3.588, 17.183], [6.423, 0.349, 24.145], [8.173, 8.184, 23.042], [6.458, 0.842, 18.924], [1.171, 4.3, 24.519], [8.178, 9.557, 24.51], [1.155, 5.756, 20.606], [8.185, 1.928, 19.264], [1.173, 8.182, 23.042], [8.184, 5.134, 17.037], [1.364, 0.574, 20.297], [6.703, 8.572, 18.788], [4.672, 1.497, 24.573], [4.673, 2.936, 23.045], [4.677, 8.182, 23.044], [1.168, 6.743, 24.572], [6.424, 9.594, 22.562], [9.919, 5.596, 24.148], [6.437, 9.883, 20.391], [2.957, 6.154, 18.913], [1.174, 2.934, 23.043], [2.921, 5.596, 24.15], [4.927, 2.64, 17.058], [8.172, 1.497, 24.572], [6.425, 4.342, 22.563], [-0.433, 9.948, 20.394], [8.098, 2.189, 17.189], [-0.327, 4.9, 17.195], [9.871, 8.48, 19.024], [9.109, -0.311, 16.171], [2.078, 3.845, 11.236], [0.901, 0.227, 15.165], [4.335, 2.491, 14.113], [4.391, 8.283, 17.296], [6.806, 7.762, 12.489], [9.895, 0.898, 18.901], [0.773, 6.364, 17.124], [8.549, 1.301, 15.653], [4.668, 5.708, 20.636], [4.773, 3.212, 20.89], [6.489, 4.258, 16.986], [3.149, 9.725, 17.077], [1.532, 0.864, 16.994], [6.588, 8.801, 16.089], [2.945, 3.083, 19.063], [2.086, 1.012, 14.169], [1.931, 9.157, 15.745], [2.131, 3.54, 14.886], [10.011, 4.7, 15.221], [6.695, 3.35, 15.317], [5.358, 1.833, 15.369], [4.512, 0.118, 15.998]]}, "run_times": ["melt and quench of 2 cells with the learned potential PET-MAD, 64 runs (169 atoms): 2,236 to 5,344 s each on 4 vCPUs (AMD EPYC, Intel Xeon).", "r²SCAN relaxation, 127 runs (169 atoms): 127 to 1,087 s each on 16 vCPUs (AMD EPYC, Intel Xeon).", "HSE06 single point, 4 runs (169 atoms): 777 to 958 s each on 16 vCPUs (Intel Xeon)."]}